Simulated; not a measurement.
{"formula": "Ba2Pd2Bi3", "space_group": "Cmcm", "property": "Bader charges", "method": {"name": "r²SCAN+rVV10, with Bader's analysis of the density", "program": "our DFT code", "known_error": "In our tests on over 100 crystals, our DFT code's and VASP's mean charges of an element differed by 0.01 e in the median, and by about 0.3 e at most, in perchlorates, where our DFT code's match a calculation with all the electrons."}, "notes": ["Sites are numbered by element in the order of the structure's list, and are given only where an element's atoms differ by 0.05 e or more.", "A Bader charge is not an oxidation state: in a salt it's usually smaller, and in an alloy it also counts how the atoms share the space.", "Our own script averages the atoms' charges, and gives any maximum of the density on a bond between two like atoms of a non-metal or metalloid to those atoms.", "Electrons between the atoms, as in an electride, count as an atom's unless the density has a maximum there.", "The values leave out spin–orbit coupling."], "values": {"mean_charges_e": {"Ba": 1.21, "Pd": -0.49, "Bi": -0.48}, "charges_of_unlike_sites_e": {"Bi1": -0.07, "Bi2": -0.69}, "mean_basin_volumes_Å3": {"Ba": 27.3, "Pd": 22.5, "Bi": 35.5}}, "structure": {"cell": {"a": 5.114, "b": 21.404, "c": 7.532}, "sites": [["Ba", "4c", 0, 0.0404, 0.25], ["Ba", "4c", 0, 0.8364, 0.25], ["Pd", "8f", 0, 0.2944, 0.5544], ["Bi", "4c", 0, 0.2168, 0.25], ["Bi", "8f", 0, 0.4241, 0.0444]], "relaxed_in": "r²SCAN+rVV10", "starting_structure": "a calculated one from the Alexandria database"}, "ground_state": {"method": "r²SCAN+rVV10", "program": "our DFT code", "energy_above_hull_meV_per_atom": 98, "magnetic_order": "none"}, "run_times": {"this_property": ["Our DFT code, r²SCAN+rVV10 single point with Bader charges (14 atoms, 240 k-points): 40 s on 16 vCPUs (Intel Xeon)."]}}